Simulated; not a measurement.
{"formula": "ScFeGa2", "space_group": "Cmcm", "property": "magnetocrystalline anisotropy and orbital moments", "method": {"name": "r²SCAN with spin–orbit coupling, in the projected form, by second variation, summed by tetrahedra", "program": "dft", "known_error": "On 20 ferromagnetic metals in our tests, given their measured structures and orders, it had the measured easy direction for 16 and the anisotropy constant within a factor of two for 10, but another order can reverse its sign. r²SCAN has no unique form for spins that can tilt. On 60 random magnets with small cells, in the DFT code but with smearing, older PAW data and coarser k-meshes, the spin–orbit part in its multicollinear form, which we trust less, differed from the projected form's by a median of 21%, and had the other sign for 6. In the projected form, second variation came within 10% of self-consistent runs for 56 of the 58 of those that had both."}, "notes": ["The anisotropy field is 2K/M, the magnetic hardness is √(K/μ₀M²), and the bound on the energy product is for a coercivity as large as that field.", "The anisotropy is for 0 K, and includes the dipolar energy. We haven't tested the orbital moments against measurements.", "The remaining notes are on the crystal's structure and ground state.", "r²SCAN puts the magnetic metals Cr, Fe and Co too low in energy beside many of their compounds, so one that has been made can seem unstable, most of all where that element is among its competing phases.", "r²SCAN can give a metal moments that are too large, or that the real one lacks, and can choose the wrong order."], "structure": {"cell": {"a": 4.208, "b": 9.85, "c": 6.166}, "sites": [["Sc", "4c", 0, 0.0798, 0.25], ["Fe", "4c", 0, 0.7946, 0.25], ["Ga", "8f", 0, 0.3698, 0.0491]], "relaxed_in": "r²SCAN", "starting_structure": "a calculated one from the Alexandria database"}, "values": {"anisotropy_constant_MJ_per_m3": 0.11, "anisotropy_energy_meV_per_magnetic_atom": 0.042, "easy_axis": "c", "hard_axis": "a", "direction_is_clear_of_the_k_point_error": true, "anisotropy_field_T": 0.67, "magnetic_hardness_parameter": 0.92, "bound_on_the_energy_product_kJ_per_m3": 31, "spin_magnetisation_T": 0.4, "orbital_moments_μB": {"spins along c": {"Sc": -0.006, "Fe": 0.073}, "spins along b": {"Sc": -0.007, "Fe": 0.064}}}, "ground_state": {"method": "r²SCAN", "program": "dft", "energy_above_hull_meV_per_atom": 81, "magnetic_order": "ferromagnetic"}, "notes_on_the_results": {"notes": ["Spin–orbit coupling is added to the collinear state by second variation. In r²SCAN the spin moments within atomic spheres are Sc −0.12, Fe 2.42 μB.", "The easiest direction is c. Spins along b cost 0.042 meV per magnetic atom more, and along a, the hardest, 0.358. The barrier between the first two is K = 0.105 MJ/m³, to within about 0.012 from the k-points and how they are summed.", "In meV per magnetic atom, the energy along b less that along c is made of +0.0296 from spin–orbit coupling in second variation with smearing, −0.0003 from removing the smearing and +0.0128 from the dipolar fields between the atoms (without a sample's shape). Half the change in each element's spin–orbit energy is Sc −0.0101, Fe +0.0311, Ga +0.0084. That splits what two elements cause together equally between them, and would add up to the first part if second order were exact.", "Orbital moments are means over a site's atoms, projected on orthogonalised (Löwdin) atomic orbitals, in second variation, and positive where parallel to the atom's spin.", "The dipolar part is summed over the spin density of the run without spin–orbit coupling. It leaves out each atom's field on itself, taking an atom to be all the points that lie nearest to it. With touching spheres as the atoms, it would be +0.0141 meV per magnetic atom, in place of +0.0128.", "In its projected form, r²SCAN sees the spin density only along the direction that is being tested, so a tilt of the spins away from that direction has no exchange field.", "The finest k-mesh has 2,400 points. The directions' energies are summed on it by tetrahedra, which have no smearing but converge more slowly with the k-mesh. The density, the spin and orbital moments and the elements' shares have a Gaussian smearing of 0.1 eV. The PAW data and the cutoff, of 561 eV, are the defaults of the DFT code."]}, "run_times": {"this_property": ["r²SCAN single point (8 atoms, 300 k-points, spin-polarised): 38 s on 4 vCPUs (Intel Xeon).", "NumPy and SciPy, dipolar sum over the spin density: 6 s on 4 vCPUs (Intel Xeon).", "r²SCAN single point with force-theorem magnetic anisotropy, continued from the converged state (8 atoms, 300 k-points, 2,400-point k-mesh for the non-self-consistent bands, spin-polarised): 5.5 min on 4 vCPUs (Intel Xeon).", "Together these used 25 vCPU-minutes."]}}